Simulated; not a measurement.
{"formula": "EuMgCdP2", "space_group": "P3m1", "property": "magnetic ordering temperature, exchange couplings and magnons", "method": {"name": "r²SCAN+U (U = 5.4 eV on Eu) linear response, with a classical Monte Carlo", "program": "The DFT code and UppASD 6.0.2"}, "notes": ["These values belong to the calculated collinear order, which may well not be the real one, and another order would have others.", "The spins are turned slightly, with all the electrons free to relax, and the energy is mapped on E = −Σ J e·e over pairs of unit vectors, so a positive J favours parallel spins.", "The model leaves out anisotropy, which can hold a collinear order against a small gain.", "The Curie–Weiss temperature is much rougher than an ordering temperature, and can have the wrong sign where couplings compete.", "A coupling's neighbours are the number of such pairs that an atom of its first site has, on average.", "The remaining notes are on the crystal's structure and ground state.", "r²SCAN can make the volume of a compound of divalent Eu 5% too small.", "r²SCAN can choose the wrong magnetic order in a metal."], "caution": "Some of these results are doubtful; see the notes after them.", "structure": {"cell": {"a": 4.3, "c": 7.088}, "sites": [["Eu", "1a", 0, 0, 0], ["Mg", "1b", "1/3", "2/3", 0.3706], ["Cd", "1c", "2/3", "1/3", 0.6365], ["P", "1b", "1/3", "2/3", 0.7512], ["P", "1c", "2/3", "1/3", 0.2565]], "relaxed_in": "r²SCAN", "starting_structure": "a calculated one from the Open Quantum Materials Database"}, "values": {"curie_temperature_K": null, "mean_field_temperature_K": null, "curie_weiss_temperature_K": 16, "model_keeps_the_order": false, "magnon_bandwidth_meV": null, "mean_spins_with_what_they_induce_μB": {"Eu": 7.0}, "chief_couplings": [{"pair": "Eu–Eu", "distance_Å": 4.3, "neighbours": 6, "J_meV": 0.75}, {"pair": "Eu–Eu", "distance_Å": 7.09, "neighbours": 2, "J_meV": 0.04}, {"pair": "Eu–Eu", "distance_Å": 10.28, "neighbours": 6, "J_meV": -0.14}, {"pair": "Eu–Eu", "distance_Å": 10.28, "neighbours": 6, "J_meV": 0.0}]}, "ground_state": {"method": "r²SCAN", "program": "dft", "energy_above_hull_meV_per_atom": 0, "magnetic_order": "ferromagnetic", "kind_of_order_is_decided_in_this_method": false}, "notes_on_the_results": {"notes": ["Europium's couplings are weak, so they can be sensitive to the PAW data, to the U, and to the orbitals on which that acts, which here are orthogonalised pseudo-atomic ones.", "In this calculation it is an insulator.", "All of one atom's couplings add up to: Eu +4.20 meV. The model fades them out between 7 and 14 Å, and each sum is of the faded ones, though the chief couplings are given whole.", "Cooled in UppASD, the model ends in another collinear order, 0.33 meV per spin below this order. That gain is 13.7% of the cooled state's energy. In that state the Eu–Eu pairs at 7.09 Å that are parallel in this order have a mean cosine of −1.00, and the Eu–Eu pairs at 10.28 Å that are parallel in this order have a mean cosine of −1.00.", "In a classical Monte Carlo (UppASD) the cooled state orders at 13 K, against 19 K in mean field. Since that state isn't the collinear order that was calculated, neither of its temperatures is given as a value. Couplings from small turns may not hold so far from the calculated order, so they suggest only that turning some spins would lower it.", "The response is on a k-mesh of 196 points, with a smearing of 0.05 eV.", "The remaining notes are on the crystal's structure and ground state.", "The magnetic order is undecided, since the lowest states are too close to rank with confidence.", "r²SCAN puts europium's filled 4f states too high, which often closes a gap, and then makes its magnetic order unreliable. In that functional the crystal's electrons nearly fill whole bands, so the real one may well be a semiconductor."]}, "run_times": {"this_property": ["r²SCAN+U single point (5 atoms, 196 k-points, spin-polarised, light settings): 5 s on 4 vCPUs (AMD EPYC).", "r²SCAN+U single point with exchange couplings (5 atoms, 196 k-points, spin-polarised): 6.6 min on 4 vCPUs (Intel Xeon).", "UppASD, classical Heisenberg Monte Carlo temperature scan with the model's ground state (1 spin and 49 couplings per cell, supercells of some thousands of spins): 2.1 min on 2 vCPUs (AMD EPYC).", "Together these used 31 vCPU-minutes."]}}